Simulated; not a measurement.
{"formula": "Rb3KTl2F6", "space_group": "C2/m", "property": "orbital make-up of the electronic states", "method": {"name": "r²SCAN, with Löwdin's projections of the states", "program": "our DFT code", "known_error": "In our tests on 61 crystals, our DFT code and VASP agreed within 0.05 eV on a centre and 1 point on a share nine times in ten, but another choice of orbitals often changes a share by 10 to 60% of itself, and typically moves a centre by 0.1 eV, or by 0.3 for an early metal's d and 0.7 for a metal's p."}, "notes": ["Our DFT code projects the states on free atoms' orbitals, made orthogonal by Löwdin's method, and our own script averages over energy, so counts and shares are approximate.", "A shell's centre is the mean energy of the middle 80% of its filled states, over all its element's atoms, and its marks are the means around their 10% and 90% points. Its count includes its share of the bonds, so a formally empty shell has one too.", "What a shell has below the lowest energy that is counted, as in the 2s bands of N, O and F, is left out, so its count can be short.", "Energies are from the valence-band top, and states are counted down to −12 eV, or −17 for Rb 4p, K 3p and Tl 6s. A shell may have gaps between its marks, so its centre is a mean and needn't be a level. Weight in a distant band can pull a mark far out, and the centre too.", "The shares of the highest filled and the lowest empty state are means over any states that are degenerate with them. Those within 0.3 eV can differ, since a flatter band nearby can outweigh that state.", "The rest of the states lies in shells that aren't named, such as most elements' outer s, or in no orbital, as between the atoms. Most metals' empty p shells aren't projected on, so their neighbours' counts and shares take in part of that weight.", "These states are calculated without spin–orbit coupling, which would split Rb 4p and Tl 6p.", "The remaining notes are on the crystal's structure and ground state.", "Without spin–orbit coupling, the gap in r²SCAN of a halide of Tl or Pb is typically about 10% too narrow.", "With spin–orbit coupling a gap in r²SCAN is usually too narrow, so it needn't be nearer the real one than the gap without."], "values": {"filled_shells": {"Rb 4p": {"electrons_per_atom": 5.9, "centre_eV": -8.82, "lower_mark_eV": -9.1, "upper_mark_eV": -8.6}, "K 3p": {"electrons_per_atom": 6.0, "centre_eV": -11.34, "lower_mark_eV": -11.4, "upper_mark_eV": -11.3}, "Tl 6s": {"electrons_per_atom": 1.8, "centre_eV": -2.64, "lower_mark_eV": -4.2, "upper_mark_eV": -0.2}, "Tl 6p": {"electrons_per_atom": 0.5, "centre_eV": -2.46, "lower_mark_eV": -6.4, "upper_mark_eV": -2.0}, "F 2p": {"electrons_per_atom": 5.8, "centre_eV": -1.99, "lower_mark_eV": -2.7, "upper_mark_eV": -1.4}}, "shares_within_0.3_eV_of_the_valence_band_top_percent": {"F 2p": 56, "Tl 6s": 41, "Tl 6p": 1, "the rest": 2}, "shares_within_0.3_eV_of_the_conduction_band_bottom_percent": {"Tl 6p": 64, "F 2p": 6, "the rest": 29}, "shares_of_the_highest_filled_state_percent": {"F 2p": 53, "Tl 6s": 46, "the rest": 1}, "shares_of_the_lowest_empty_state_percent": {"Tl 6p": 58, "F 2p": 3, "the rest": 38}}, "structure": {"cell": {"a": 6.811, "b": 11.788, "c": 6.817, "beta": 109.48}, "sites": [["Rb", "2a", 0, 0, 0], ["Rb", "4g", 0, 0.3313, 0], ["K", "2d", 0, 0.5, 0.5], ["Tl", "4h", 0, 0.1659, 0.5], ["F", "4i", 0.2571, 0, 0.7453], ["F", "8j", 0.2434, 0.3377, 0.7437]], "relaxed_in": "r²SCAN", "starting_structure": "a calculated one from the Alexandria database"}, "ground_state": {"method": "r²SCAN", "program": "our DFT code", "energy_above_hull_meV_per_atom": 20, "magnetic_order": "none"}, "notes_on_the_results": {"notes": ["The highest energy at which Rb 4p holds most of the states is −8.50 eV, and the next band begins 4.15 eV above that. The highest energy at which K 3p holds most of the states is −11.30 eV, and the next band begins 1.90 eV above that."]}, "run_times": {"this_property": ["Our DFT code, r²SCAN single point with density of states (12 atoms, 100 k-points, 900-point k-mesh for the density of states): 37 s on 16 vCPUs (Intel Xeon)."]}}